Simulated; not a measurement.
{"material": "amorphous SiO₂/largely crystalline HfO₂ with an oxide layer of 50% Nb and 50% Zr", "family": "dipole layers between amorphous silica and largely crystalline hafnia", "design": {"dopant": "Nb", "codopant": "Zr", "share": 50}, "added_cations_1e14_per_cm2": {"Nb": 3.63, "Zr": 3.63}, "method": "Learned potentials made this structure. NEP89 quenched the two films, and PET-MAD relaxed them, and then, with every mass set to 25 u, melted the middle of the stack at 5000 K, held it at 3200 K for 4.5 ps, cooled it to 1400 K in 9 ps and then to 100 K, and relaxed it. r²SCAN at 500 eV (PAW, Γ point, dipole correction) then relaxed it for up to 12 steps, towards 0.12 eV/Å. Atoms tagged 0 stayed where the potentials put them, and those tagged 2 moved as one body. The undoped stacks' and crystalline oxides' values were calculated beforehand in the DFT code, with the same PAW files. A threshold shift is the vacuum step of a blank, which is the same stack with a layer of HfO₂, less this stack's.", "check_against_measurements": "This method missed its check: for six elements, differences between mean shifts were 0.32 V off, where 0.25 was allowed and predicting no change gives 0.44. That supports a large change's direction, and not its size. The other quantities are unchecked. No measured shift was compared for Nb. No measured shift was compared for Zr.", "limits": "There is no silicon channel, gate metal or fixed charge, and the layer was put at the interface by hand. The potentials have no explicit long-range electrostatics. PET-MAD's energies favour large dipoles more than r²SCAN's do, so it probably exaggerates differences between layers. The slab's free faces can set its gap. The melt's height is fixed by an assumed volume for each oxide, which the added thickness mostly repeats.", "note": "This is one small glass. Its step scatters from glass to glass by 0.6 to 1.2 V, depending on the layer, so only the mean of many is a prediction. A state's shares are as the DFT code divides it among the atoms, and another division would give other shares.", "zero_of_the_shifts": "The blank only adds HfO₂ to HfO₂, which should shift nothing, yet its vacuum step lies 0.26 ± 0.05 V from that of the stack with no layer, for an unknown cause. So the zero of these shifts is unsure by about that much, and those from the blank were mostly more negative than the measured ones. This layer's mean shift is negative from the blank and positive from the stack with no layer, so the calculation doesn't show which way it moves a threshold.", "threshold_shift_of_all_cells_V": {"mean": -0.132, "standard_error": 0.067, "cells": 126, "mean_from_the_stack_with_no_layer": 0.133}, "r2SCAN": {"vacuum_step_hafnia_less_silica_eV": -1.19, "slab_gap_eV": 3.864, "highest_filled_state_shares": {"Si": 0.0, "O": 0.96, "Hf": 0.03, "Nb": 0.0, "Zr": 0.01}, "lowest_empty_state_shares": {"Si": 0.01, "O": 0.32, "Hf": 0.03, "Nb": 0.59, "Zr": 0.06}, "threshold_shift_V": -0.35, "largest_force_left_eV_per_angstrom": 0.706, "dopants": {"Nb": {"effective_coordination_number": 4.49, "oxygen_bond_angstrom": 1.908, "share_of_its_oxygens_on_Si": 0.18, "share_of_its_oxygens_on_Hf": 0.59}, "Zr": {"effective_coordination_number": 5.24, "oxygen_bond_angstrom": 2.07, "share_of_its_oxygens_on_Si": 0.22, "share_of_its_oxygens_on_Hf": 0.61}}, "Si_O_Si_bridges": 43, "oxygens_on_one_Si": 10, "O_O_bonds": 0}, "structure_from_the_learned_potentials": {"cell_angstrom": [10.5, 10.5, 30.0], "elements": "Si O Si O O O O Si Si Si O Si Si O O O O O Si O O O Si Si O O Si O O Si Si O Si O O O O O Si O O Si O O O O O Si Si O O O O Si Si O O O O O O Si Si O O O O Si O Si O O O Hf Hf O Hf Hf O Hf Hf O O O O O O O O O Hf Hf Hf O O O O O O O Hf Hf Hf Hf O O O O Hf O O O Hf O O Hf O O O O O Hf O O O O O Hf O O O O Hf O Hf Hf Hf Hf O O O O O Hf O Nb O O Zr O O Nb O O O O Zr O O O Zr O O O Nb O O Zr Nb O", "tags": "11111001000011011001110101010110000100111000010100101100000111001011101122211121121121111122211112121112121211111212221211212212111211111211122111111111111111111111111111", "positions_angstrom": [[6.302, 6.982, 9.692], [1.727, 0.767, 10.196], [2.337, 5.738, 11.841], [5.22, 0.034, 11.618], [7.209, 0.366, 9.949], [4.228, 0.771, 6.16], [3.615, 0.023, 8.514], [0.138, 5.201, 9.791], [8.544, 1.323, 6.276], [1.654, 8.799, 6.78], [7.317, 7.693, 6.257], [6.32, 3.353, 6.312], [8.14, 5.4, 11.346], [7.1, 2.933, 10.331], [10.498, 6.438, 8.701], [6.734, 6.03, 10.913], [9.126, 4.785, 10.186], [3.289, 8.769, 6.611], [4.272, 9.977, 7.129], [6.454, 8.515, 10.083], [0.637, 0.826, 12.617], [2.713, 7.302, 11.82], [1.027, 1.058, 5.991], [5.787, 2.94, 9.35], [3.034, 5.487, 8.177], [4.628, 2.056, 10.069], [7.544, 6.204, 6.899], [8.953, 6.54, 12.11], [8.376, 9.32, 8.14], [4.578, 1.561, 11.642], [7.132, 2.848, 11.968], [3.107, 3.1, 7.286], [0.102, 6.146, 7.121], [7.594, 2.522, 5.727], [7.888, 10.376, 5.86], [8.061, 1.751, 12.743], [9.104, 5.886, 6.592], [1.35, 9.315, 8.322], [7.917, 1.339, 14.302], [9.721, 0.26, 10.16], [0.804, 5.612, 11.249], [2.081, 4.222, 7.821], [1.308, 1.248, 7.596], [0.946, 4.78, 6.814], [2.177, 1.953, 5.213], [8.376, 10.282, 14.625], [8.712, 1.345, 7.92], [6.564, 9.821, 11.018], [7.343, 9.203, 6.86], [6.665, 4.953, 6.319], [0.785, 9.072, 11.32], [1.139, 9.95, 5.733], [2.046, 7.375, 18.445], [4.037, 5.458, 9.442], [8.544, 0.18, 9.044], [5.803, 9.532, 7.252], [6.145, 2.661, 7.79], [0.892, 7.412, 6.471], [7.179, 6.339, 8.478], [6.437, 1.524, 14.837], [1.121, 4.027, 9.178], [0.524, 0.17, 11.134], [2.012, 0.276, 8.708], [4.918, 3.121, 5.475], [3.354, 5.005, 10.852], [10.025, 1.533, 5.631], [1.197, 2.691, 14.7], [1.737, 8.446, 12.447], [5.228, 4.435, 9.22], [3.613, 2.255, 5.986], [4.705, 6.909, 9.448], [7.49, 9.412, 12.272], [2.107, 9.669, 22.938], [9.113, 7.997, 24.069], [0.374, 5.561, 22.46], [0.413, 6.346, 20.487], [9.113, 2.685, 21.85], [9.007, 0.088, 16.633], [9.123, 4.571, 22.966], [6.084, 9.095, 17.475], [5.542, 7.58, 20.189], [7.364, 6.752, 24.196], [5.508, 1.777, 19.839], [7.289, 1.101, 21.668], [5.611, 1.605, 23.643], [0.65, 6.766, 16.439], [9.067, 1.888, 19.941], [3.224, 8.12, 15.628], [0.39, 1.113, 21.629], [4.593, 0.003, 17.572], [3.854, 0.27, 23.476], [7.355, 0.269, 23.487], [5.611, 8.006, 24.062], [3.85, 6.438, 20.596], [3.877, 3.625, 21.255], [9.637, 4.673, 17.577], [10.241, 9.062, 16.766], [3.866, 9.192, 24.779], [5.852, 9.277, 15.429], [9.114, 1.601, 23.659], [0.249, 0.526, 19.545], [10.272, 3.32, 16.244], [3.695, 0.47, 19.386], [3.874, 5.564, 22.459], [5.075, 4.726, 18.829], [2.113, 1.605, 23.641], [7.393, 6.749, 20.532], [2.102, 7.098, 22.262], [4.967, 1.639, 16.149], [3.856, 1.084, 21.651], [1.558, 4.252, 16.786], [3.699, 2.726, 15.065], [2.044, 2.603, 21.874], [5.624, 4.578, 22.956], [9.545, 7.064, 18.556], [0.353, 0.267, 23.486], [5.604, 7.098, 22.256], [3.863, 6.75, 24.199], [1.924, 10.13, 18.518], [0.359, 9.187, 24.787], [9.91, 4.761, 14.886], [7.39, 0.74, 19.598], [7.353, 9.19, 24.787], [2.194, 1.868, 19.908], [2.123, 4.575, 22.957], [0.364, 6.746, 24.205], [7.352, 3.663, 21.414], [7.379, 5.562, 22.458], [3.726, 2.333, 17.879], [7.237, 0.562, 17.569], [8.81, 7.346, 14.563], [5.612, 9.67, 22.927], [2.639, 4.322, 15.132], [0.551, 9.05, 20.543], [0.757, 5.704, 18.256], [9.317, 7.867, 20.303], [5.65, 2.576, 21.841], [2.11, 8.001, 24.067], [2.162, 4.58, 19.243], [5.481, 7.293, 18.149], [0.353, 3.652, 21.45], [9.116, 7.094, 22.261], [9.107, 9.665, 22.941], [2.21, 7.896, 20.354], [1.519, 10.471, 15.355], [2.068, 1.118, 14.012], [5.602, 2.595, 12.403], [7.89, 8.636, 16.795], [10.214, 6.196, 13.577], [8.944, 1.968, 15.419], [7.786, 4.25, 12.435], [4.181, 8.992, 14.346], [2.104, 5.206, 13.356], [4.181, 5.429, 15.885], [2.757, 9.537, 13.065], [5.94, 3.436, 16.669], [7.295, 8.572, 14.034], [7.23, 5.955, 16.414], [8.994, 9.85, 19.472], [6.386, 9.394, 19.57], [9.053, 6.933, 16.593], [3.976, 0.362, 14.76], [3.203, 1.654, 12.44], [10.258, 1.344, 17.633], [3.662, 3.593, 19.223], [5.425, 7.945, 13.401], [0.891, 7.776, 13.632], [1.645, 8.74, 16.837], [5.658, 5.2, 16.997], [3.846, 9.086, 20.231]]}, "structure_after_r2SCAN": {"cell_angstrom": [10.5, 10.5, 30.0], "elements": "Si O Si O O O O Si Si Si O Si Si O O O O O Si O O O Si Si O O Si O O Si Si O Si O O O O O Si O O Si O O O O O Si Si O O O O Si Si O O O O O O Si Si O O O O Si O Si O O O Hf Hf O Hf Hf O Hf Hf O O O O O O O O O Hf Hf Hf O O O O O O O Hf Hf Hf Hf O O O O Hf O O O Hf O O Hf O O O O O Hf O O O O O Hf O O O O Hf O Hf Hf Hf Hf O O O O O Hf O Nb O O Zr O O Nb O O O O Zr O O O Zr O O O Nb O O Zr Nb O", "tags": "11111001000011011001110101010110000100111000010100101100000111001011101122211121121121111122211112121112121211111212221211212212111211111211122111111111111111111111111111", "positions_angstrom": [[6.327, 7.007, 9.688], [1.714, 0.832, 10.167], [2.46, 5.799, 11.756], [5.215, 0.013, 11.579], [7.221, 0.396, 9.949], [4.228, 0.771, 6.16], [3.615, 0.023, 8.514], [0.173, 5.228, 9.8], [8.544, 1.323, 6.276], [1.654, 8.799, 6.78], [7.317, 7.693, 6.257], [6.32, 3.353, 6.312], [8.167, 5.439, 11.343], [7.142, 3.003, 10.274], [10.498, 6.438, 8.701], [6.748, 6.043, 10.898], [9.184, 4.782, 10.233], [3.289, 8.769, 6.611], [4.272, 9.977, 7.129], [6.483, 8.528, 10.105], [0.669, 0.86, 12.577], [2.916, 7.35, 11.706], [1.027, 1.058, 5.991], [5.817, 2.978, 9.331], [3.034, 5.487, 8.177], [4.666, 2.085, 10.054], [7.544, 6.204, 6.899], [8.989, 6.611, 12.03], [8.376, 9.32, 8.14], [4.639, 1.555, 11.611], [7.213, 2.886, 11.901], [3.107, 3.1, 7.286], [0.102, 6.146, 7.121], [7.594, 2.522, 5.727], [7.888, 10.376, 5.86], [8.253, 1.816, 12.558], [9.104, 5.886, 6.592], [1.35, 9.315, 8.322], [8.22, 1.472, 14.141], [9.734, 0.176, 10.155], [0.894, 5.726, 11.21], [2.081, 4.222, 7.821], [1.308, 1.248, 7.596], [0.946, 4.78, 6.814], [2.177, 1.953, 5.213], [8.684, 10.427, 14.46], [8.712, 1.345, 7.92], [6.601, 9.84, 11.024], [7.343, 9.203, 6.86], [6.665, 4.953, 6.319], [0.971, 9.116, 11.302], [1.139, 9.95, 5.733], [2.355, 7.536, 18.301], [4.086, 5.48, 9.383], [8.544, 0.18, 9.044], [5.803, 9.532, 7.252], [6.145, 2.661, 7.79], [0.892, 7.412, 6.471], [7.179, 6.339, 8.478], [6.766, 1.69, 14.72], [1.139, 4.046, 9.187], [0.554, 0.17, 11.101], [2.012, 0.276, 8.708], [4.918, 3.121, 5.475], [3.426, 4.99, 10.785], [10.025, 1.533, 5.631], [1.565, 2.715, 14.739], [1.971, 8.486, 12.39], [5.271, 4.467, 9.149], [3.613, 2.255, 5.986], [4.739, 6.935, 9.401], [7.558, 9.509, 12.267], [2.464, 9.853, 22.76], [9.47, 8.182, 23.891], [0.731, 5.745, 22.282], [0.745, 6.517, 20.283], [9.46, 2.861, 21.657], [9.599, 0.312, 16.352], [9.48, 4.756, 22.788], [6.574, 9.356, 17.337], [5.913, 7.76, 20.002], [7.721, 6.937, 24.019], [5.864, 2.0, 19.679], [7.649, 1.354, 21.508], [5.968, 1.79, 23.465], [0.784, 7.184, 16.352], [9.441, 2.052, 19.736], [3.48, 8.347, 15.673], [0.794, 1.259, 21.415], [5.089, 0.283, 17.504], [4.211, 0.454, 23.298], [7.712, 0.454, 23.309], [5.968, 8.19, 23.884], [4.203, 6.618, 20.412], [4.219, 3.83, 21.111], [9.854, 4.901, 17.455], [10.621, 9.677, 17.595], [4.223, 9.376, 24.601], [6.096, 9.642, 15.331], [9.471, 1.786, 23.481], [0.52, 0.561, 19.335], [10.54, 3.492, 16.193], [4.142, 0.623, 19.296], [4.231, 5.749, 22.281], [5.386, 4.887, 18.706], [2.47, 1.79, 23.463], [7.731, 6.893, 20.385], [2.459, 7.283, 22.084], [5.227, 1.876, 15.94], [4.242, 1.231, 21.492], [1.751, 4.541, 16.616], [4.191, 3.07, 14.804], [2.401, 2.802, 21.709], [5.981, 4.762, 22.778], [9.72, 7.252, 18.376], [0.71, 0.452, 23.308], [5.961, 7.282, 22.078], [4.22, 6.935, 24.022], [2.403, 10.354, 18.422], [0.716, 9.372, 24.609], [10.076, 4.956, 14.831], [7.752, 0.932, 19.468], [7.71, 9.375, 24.609], [2.705, 2.145, 19.75], [2.48, 4.76, 22.779], [0.721, 6.931, 24.028], [7.715, 3.867, 21.232], [7.736, 5.746, 22.28], [3.979, 2.636, 17.585], [7.883, 0.618, 17.467], [9.113, 7.485, 14.435], [5.969, 9.855, 22.749], [2.915, 4.466, 15.011], [0.923, 9.198, 20.323], [1.013, 5.945, 18.145], [9.639, 8.041, 20.139], [5.999, 2.794, 21.674], [2.467, 8.185, 23.889], [2.419, 4.776, 19.064], [5.903, 7.534, 17.968], [0.705, 3.833, 21.298], [9.473, 7.279, 22.083], [9.464, 9.849, 22.763], [2.602, 8.07, 20.21], [1.276, 10.463, 15.266], [2.114, 1.114, 13.936], [5.709, 2.527, 12.352], [8.3, 8.751, 16.48], [10.383, 6.277, 13.398], [9.32, 2.156, 15.141], [7.782, 4.302, 12.428], [4.414, 9.179, 14.38], [2.243, 5.259, 13.256], [4.33, 5.626, 15.857], [2.95, 9.587, 13.066], [6.24, 3.622, 16.515], [7.556, 8.691, 14.074], [7.35, 6.115, 16.072], [9.234, 10.031, 19.749], [6.697, 9.605, 19.442], [9.22, 6.821, 16.419], [3.906, 0.574, 14.826], [3.258, 1.67, 12.427], [10.656, 1.755, 17.39], [3.908, 3.758, 19.042], [5.605, 8.024, 13.558], [1.136, 7.776, 13.539], [1.837, 8.938, 16.858], [5.858, 5.357, 16.87], [4.221, 9.246, 20.131]]}, "run_times": ["melt and quench of 2 cells with the learned potential PET-MAD, 64 runs (170 atoms): 2,002 to 7,638 s each on 4 vCPUs (AMD EPYC, Intel Xeon).", "r²SCAN relaxation, 128 runs (170 atoms): 120 to 1,322 s each on 16 vCPUs (AMD EPYC, Intel Xeon).", "HSE06 single point, 4 runs (170 atoms): 693 to 792 s each on 16 vCPUs (AMD EPYC)."]}